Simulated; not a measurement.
{"formula": "LaZn3Ti4O12", "space_group": "Im-3", "property": "Bader charges", "method": {"name": "r²SCAN+U (U = 1.4 eV on Ti), with Bader's analysis of the density", "program": "our DFT code", "known_error": "In our tests on over 100 crystals, our DFT code's and VASP's mean charges of an element differed by 0.01 e in the median, and by about 0.3 e at most, in perchlorates, where our DFT code's match a calculation with all the electrons."}, "notes": ["A Bader charge is not an oxidation state: in a salt it's usually smaller, and in an alloy it also counts how the atoms share the space.", "Our own script averages the atoms' charges, and gives any maximum of the density on a bond between two like atoms of a non-metal or metalloid to those atoms.", "Electrons between the atoms, as in an electride, count as an atom's unless the density has a maximum there.", "The remaining notes are on the crystal's structure and ground state.", "r²SCAN+U can choose the wrong magnetic order, or give one to a crystal that really has none."], "caution": "The crystal's structure or ground state is in some doubt; see the notes after the results.", "structure": {"cell": {"a": 7.513}, "sites": [["La", "2a", 0, 0, 0], ["Zn", "6b", 0, 0.5, 0.5], ["Ti", "8c", 0.25, 0.25, 0.25], ["O", "24g", 0, 0.1827, 0.3005]], "relaxed_in": "r²SCAN+U (U = 1.4 eV on Ti)", "starting_structure": "a calculated one from the Open Quantum Materials Database"}, "values": {"mean_charges_e": {"La": 2.12, "Zn": 1.37, "Ti": 2.31, "O": -1.29}, "mean_basin_volumes_Å3": {"La": 16.0, "Zn": 9.7, "Ti": 6.9, "O": 11.6}}, "ground_state": {"method": "r²SCAN+U", "program": "our DFT code", "energy_above_hull_meV_per_atom": 60, "magnetic_order": "ferromagnetic"}, "notes_on_the_results": {"notes": ["The remaining notes are on the crystal's structure and ground state.", "The Ti ions lie on a symmetry axis and, by a rough count from the net moment, may have their d level partly filled, and no run started from a Jahn–Teller distortion that alternates from ion to ion. So r²SCAN+U could have missed a gap that needs such a distortion, or an order of the orbitals or charges.", "The ground state's Fermi level lies about 0.8 eV above a gap of about 2.1 eV, with 1 electron between them for every 20 atoms.", "The crystal comes out as a metal with its U, which suits insulators: a U favours moments, and an order of charges or orbitals that would open a gap can be missed."]}, "run_times": {"this_property": ["Our DFT code, r²SCAN+U single point with Bader charges (20 atoms, 8×8×8 k-mesh, spin-polarised): 18 s on 16 vCPUs (AMD EPYC)."]}}